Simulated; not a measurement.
{"formula": "TlSbS2", "space_group": "P-1", "property": "an insulator's quasiparticle gap, as photoemission measures it", "method": {"name": "G₀W₀, starting from the crystal as relaxed in r²SCAN+rVV10", "program": "dft", "settings": {"start": "HSE06"}, "as_run": ["G₀W₀ from HSE06, by the DFT code, on the structure that r²SCAN+rVV10 relaxed in the DFT code, with the screening's full dependence on frequency and without spin–orbit coupling or phonons."], "by_quantity": ["band gap, least direct gap: G₀W₀ from HSE06"], "in_general": "One step of many-body perturbation theory corrects a starting functional's band edges for screened exchange and correlation. Excitons, phonons and spin–orbit coupling, which usually lower absorption edges, are left out. Started from r²SCAN it averaged 0.1 eV above 24 simple solids' measured gaps, and started from HSE06 0.3, scattering by 0.2. From r²SCAN, shallow filled d levels left gaps too narrow, by 1.4 eV in CuCl and 0.5 in ZnO, probably partly because our basis is incomplete. The DFT code calculates the quasiparticle levels. Our own scripts extrapolate them in plane waves and k-points, interpolate the corrections onto the crystal's denser bands, and for heavy atoms may estimate spin–orbit coupling from its effect in r²SCAN."}, "notes": ["G₀W₀ from HSE06, by the DFT code, on the structure that r²SCAN+rVV10 relaxed in the DFT code, with the screening's full dependence on frequency and without spin–orbit coupling or phonons."], "caution": "Some of these results are doubtful; see the notes after them.", "values": {"band_gap_by_G₀W₀_from_HSE06_in_eV": 2.28, "least_direct_gap_by_G₀W₀_from_HSE06_in_eV": 2.3, "excess_of_the_least_direct_gap_over_the_band_gap_by_G₀W₀_from_HSE06_in_eV": 0.02}, "structure": {"cell": {"a": 6.148, "b": 6.319, "c": 11.78, "alpha": 101.37, "beta": 97.6, "gamma": 104.03}, "sites": [["Tl", "2i", 0.0606, 0.3087, 0.1613], ["Tl", "2i", 0.3987, 0.7169, 0.5841], ["Sb", "2i", 0.095, 0.2168, 0.6556], ["Sb", "2i", 0.468, 0.7854, 0.0939], ["S", "2i", 0.0877, 0.1824, 0.4058], ["S", "2i", 0.1271, 0.2134, 0.8803], ["S", "2i", 0.4863, 0.8125, 0.8613], ["S", "2i", 0.499, 0.7795, 0.3251]], "relaxed_in": "r²SCAN+rVV10", "starting_structure": "a measured one from the Crystallography Open Database"}, "notes_on_the_results": {"notes": ["Band gap by G₀W₀: 2.28 eV, indirect, from a point near k = (−0.43, 0.15, 0.15) to a point near k = (−0.46, 0.06, 0.21). At their nearest, the two edges' k-points lie 0.10 Å⁻¹ apart. The least direct gap is 2.30 eV, at a point near k = (−0.44, 0.13, 0.18). Here k is in the reciprocal axes of the conventional cell.", "In HSE06, G₀W₀'s two edge states lie 1.87 eV apart. With bare exact exchange in place of HSE06's exchange and correlation they would lie 6.5 eV apart, so screening takes back 4.2 eV. The quasiparticles' weights Z are 0.78 at the top and 0.80 at the bottom.", "Convergence: 18 k-points, with the screening and the empty bands cut off at 100 eV, give an unconverged 2.11 eV. Extrapolating the mesh, from 4 and 18 points, changes that by 0.00 eV. Extrapolating the basis, by runs with harder PAW files and cutoffs of up to 260 eV on a coarser mesh, from r²SCAN, and by a remainder that is fitted to higher cutoffs in small cells, changes it by +0.16 eV. An edge lies between the mesh's points, where the correction is interpolated. The numerical error is about ±0.06 eV, mostly from the basis.", "Spin–orbit coupling narrows r²SCAN's gap by 0.05 eV."], "on_the_method": {"caveats": ["An edge lies between the mesh's points, where the correction is interpolated. The numerical error is about ±0.06 eV, mostly from the basis."], "uncertainty_of_the_calculation": {"band gap": "0.06 eV"}}}, "run_times": {"this_calculation": ["G₀W₀@HSE06 quasiparticle energies with their ground state (16 atoms, 4 k-points, 1,051 bands, 100 eV screening cutoff): 2.5 min on 4 vCPUs (Intel Xeon).", "G₀W₀@HSE06 quasiparticle energies with their ground state (16 atoms, 18 k-points, 1,051 bands, 100 eV screening cutoff): 50 s on 60 vCPUs (AMD EPYC).", "G₀W₀@r²SCAN quasiparticle energies with their ground state, 2 runs (16 atoms, 2 k-points): 60 s (1,051 bands, 100 eV screening cutoff) and 86 s (1,152 bands, 105 eV screening cutoff) on 4 vCPUs (Intel Xeon).", "G₀W₀@r²SCAN quasiparticle energies with their ground state (16 atoms, 2 k-points, 2,165 bands, 165 eV screening cutoff): 22 s on 16 vCPUs (AMD EPYC).", "G₀W₀@r²SCAN quasiparticle energies with their ground state (16 atoms, 2 k-points, 4,177 bands, 260 eV screening cutoff): 90 s on 60 vCPUs (AMD EPYC).", "r²SCAN+rVV10 single point with band energies (16 atoms, 24 k-points, bands at 9 k-points): 7 s on 16 vCPUs (Intel Xeon).", "r²SCAN single point (16 atoms, 24 k-points): 8 s on 4 vCPUs (AMD EPYC).", "r²SCAN single point (16 atoms, 108 k-points): 9 s on 16 vCPUs (AMD EPYC).", "r²SCAN single point with band energies, 3 runs (16 atoms, 24 k-points): from 7 s (bands at 33 k-points) to 12 s (bands at 132 k-points) on 16 vCPUs (AMD EPYC), summing to 26 s.", "r²SCAN single point with band energies, 2 runs (16 atoms, 24 k-points): 16 s (bands at 5 k-points) and 21 s (bands at 15 k-points) on 4 vCPUs (Intel Xeon).", "r²SCAN+SOC single point with band energies (16 atoms, 24 k-points, with a search for the band edges over many further k-points): 28 s on 16 vCPUs (AMD EPYC).", "Together these used 3.1 vCPU-hours."]}}